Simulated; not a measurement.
{"formula": "HgBeTe2", "space_group": "P-4m2", "property": "band gap", "method": {"name": "HSE06, without phonons or spin–orbit coupling, but for the values that name the coupling", "program": "dft", "known_error": "In our tests on 150 semiconductors to which it gave 1 to 4 eV, HSE06 missed the measured gap by 0.3 eV on average, and was up to about 1 eV too narrow in ionic ones."}, "notes": ["The change that spin–orbit coupling makes to the gap is from HSE06 made self-consistent with it.", "In our tests on 16 gaps under 4 eV, HSE06 with the coupling was 0.2 eV narrower than measured on average, and it can be 1 eV narrower in an ionic crystal."], "structure": {"cell": {"a": 4.238, "c": 6.248}, "sites": [["Hg", "1a", 0, 0, 0], ["Be", "1c", 0.5, 0.5, 0.5], ["Te", "2g", 0, 0.5, 0.2919]], "relaxed_in": "r²SCAN+rVV10", "starting_structure": "a calculated one from the Open Quantum Materials Database"}, "values": {"band_gap_eV": 1.21, "gap_type": "indirect", "valence_top_at": "Γ", "conduction_bottom_at": "M", "least_direct_gap_eV": 1.53, "least_direct_gap_at": "Γ", "band_gap_with_spin_orbit_eV": 0.92, "least_direct_gap_with_spin_orbit_eV": 1.24}, "ground_state": {"method": "r²SCAN+rVV10", "program": "dft", "energy_above_hull_meV_per_atom": 52, "band_gap_eV": 0.75, "band_gap_with_spin_orbit_eV": 0.49, "magnetic_order": "none"}, "run_times": {"this_property": ["HSE06 single point with band energies (4 atoms, 245 k-points, bands at 3 k-points): 22 s on 16 vCPUs (AMD EPYC).", "HSE06 single point (4 atoms, 32 k-points): 8 s on 16 vCPUs (AMD EPYC).", "HSE06+SOC single point (4 atoms, 32 k-points): 18 s on 16 vCPUs (AMD EPYC).", "Together these used 13 vCPU-minutes."]}}